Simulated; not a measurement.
{"material": "amorphous SiO₂/largely crystalline HfO₂ with an oxide layer of 75% Lu and 25% Be", "family": "dipole layers between amorphous silica and largely crystalline hafnia", "design": {"dopant": "Lu", "codopant": "Be", "share": 25}, "added_cations_1e14_per_cm2": {"Be": 1.81, "Lu": 5.44}, "method": "Learned potentials made this structure. NEP89 quenched the two films, and PET-MAD relaxed them, and then, with every mass set to 25 u, melted the middle of the stack at 5000 K, held it at 3200 K for 4.5 ps, cooled it to 1400 K in 9 ps and then to 100 K, and relaxed it. r²SCAN at 500 eV (PAW, Γ point, dipole correction) then relaxed it for up to 12 steps, towards 0.12 eV/Å. Atoms tagged 0 stayed where the potentials put them, and those tagged 2 moved as one body. The undoped stacks' and crystalline oxides' values were calculated beforehand in the DFT code, with the same PAW files. A threshold shift is the vacuum step of a blank, which is the same stack with a layer of HfO₂, less this stack's.", "check_against_measurements": "This method missed its check: for six elements, differences between mean shifts were 0.32 V off, where 0.25 was allowed and predicting no change gives 0.44. That supports a large change's direction, and not its size. The other quantities are unchecked. No measured shift was compared for Be. No measured shift was compared for Lu.", "limits": "There is no silicon channel, gate metal or fixed charge, and the layer was put at the interface by hand. The potentials have no explicit long-range electrostatics. PET-MAD's energies favour large dipoles more than r²SCAN's do, so it probably exaggerates differences between layers. The slab's free faces can set its gap. The melt's height is fixed by an assumed volume for each oxide, which the added thickness mostly repeats.", "note": "This is one small glass. Its step scatters from glass to glass by 0.6 to 1.2 V, depending on the layer, so only the mean of many is a prediction. A state's shares are as the DFT code divides it among the atoms, and another division would give other shares.", "zero_of_the_shifts": "The blank only adds HfO₂ to HfO₂, which should shift nothing, yet its vacuum step lies 0.26 ± 0.05 V from that of the stack with no layer, for an unknown cause. So the zero of these shifts is unsure by about that much, and those from the blank were mostly more negative than the measured ones. This layer's mean shift is negative from the blank and positive from the stack with no layer, so the calculation doesn't show which way it moves a threshold.", "threshold_shift_of_all_cells_V": {"mean": -0.246, "standard_error": 0.077, "cells": 128, "mean_from_the_stack_with_no_layer": 0.019}, "r2SCAN": {"vacuum_step_hafnia_less_silica_eV": -1.183, "slab_gap_eV": 4.105, "highest_filled_state_shares": {"O": 0.93, "Si": 0.02, "Hf": 0.01, "Be": 0.0, "Lu": 0.04}, "lowest_empty_state_shares": {"O": 0.39, "Si": 0.0, "Hf": 0.61, "Be": 0.0, "Lu": 0.0}, "threshold_shift_V": -0.213, "largest_force_left_eV_per_angstrom": 0.668, "dopants": {"Be": {"effective_coordination_number": 2.88, "oxygen_bond_angstrom": 1.572, "share_of_its_oxygens_on_Si": 0.33, "share_of_its_oxygens_on_Hf": 0.67}, "Lu": {"effective_coordination_number": 5.02, "oxygen_bond_angstrom": 2.205, "share_of_its_oxygens_on_Si": 0.52, "share_of_its_oxygens_on_Hf": 0.44}}, "Si_O_Si_bridges": 37, "oxygens_on_one_Si": 23, "O_O_bonds": 0}, "structure_from_the_learned_potentials": {"cell_angstrom": [10.5, 10.5, 29.0], "elements": "O O Si O Si O O O O O Si Si O O O O O O O Si O O Si O O O O O Si O O O O Si O Si O Si O O Si O O O Si O O O Si O Si Si Si Si Si O O O O O O O O O Si Si Si Si O Si O Si O O O Hf O O O O O O O Hf Hf O O O O O Hf Hf O O O O O O Hf Hf O O Hf O Hf O O Hf Hf O Hf Hf O O Hf O Hf O O Hf O O O O O O Hf O Hf O O Hf O O O Hf O Hf Hf O O Hf Hf O O Be O O Lu Lu Be O O Lu Lu O O Lu O O O O Lu", "tags": "1110110010000111110001001100101010111010100110110100000000110000011111112122121211122221112122111121111112211221122212222121222211221112112221121111111111111111111", "positions_angstrom": [[7.313, 4.994, 15.357], [10.37, 3.926, 9.66], [2.162, 0.569, 9.676], [2.556, 7.418, 8.924], [9.446, 0.714, 14.593], [2.948, 9.417, 15.206], [2.048, 0.667, 8.097], [3.734, 3.728, 6.163], [1.284, 9.65, 10.07], [0.396, 8.59, 7.879], [4.088, 7.032, 8.574], [5.14, 9.681, 7.045], [4.251, 5.845, 7.486], [0.049, 8.263, 13.023], [9.067, 5.14, 17.708], [4.737, 0.292, 13.522], [0.594, 7.289, 10.412], [0.49, 3.162, 12.219], [7.866, 5.01, 7.774], [4.957, 4.532, 6.848], [5.914, 10.472, 8.246], [8.268, 0.008, 9.441], [1.022, 4.642, 8.737], [4.654, 8.32, 7.784], [9.092, 2.017, 10.837], [6.361, 8.944, 10.369], [7.579, 8.41, 8.075], [7.849, 2.363, 8.514], [0.751, 4.316, 13.298], [9.134, 9.117, 6.003], [2.454, 9.98, 12.684], [1.551, 3.405, 7.825], [7.125, 4.379, 10.167], [1.189, 8.236, 9.228], [3.486, 3.008, 16.579], [0.013, 2.721, 10.751], [5.107, 7.878, 12.492], [7.139, 3.821, 8.594], [3.608, 0.376, 10.227], [9.204, 5.132, 5.631], [1.618, 6.191, 11.108], [6.347, 9.361, 5.969], [3.873, 10.435, 6.372], [2.014, 5.132, 9.922], [1.846, 4.318, 19.752], [7.524, 7.031, 5.888], [5.385, 5.31, 12.052], [1.167, 1.621, 10.386], [2.306, 0.413, 6.513], [5.865, 0.14, 17.628], [7.704, 5.474, 6.226], [7.001, 9.549, 9.069], [0.225, 5.644, 6.019], [2.143, 3.384, 6.283], [7.676, 8.526, 6.45], [5.615, 3.677, 8.065], [6.231, 4.824, 5.819], [2.024, 1.841, 5.78], [4.859, 6.71, 9.929], [10.078, 9.999, 15.418], [0.423, 7.21, 5.563], [0.58, 5.734, 7.613], [1.295, 9.807, 5.848], [1.266, 4.502, 5.454], [0.193, 8.676, 6.288], [4.635, 6.673, 11.539], [7.004, 4.81, 11.772], [7.828, 1.472, 9.992], [7.787, 6.074, 12.443], [3.192, 0.044, 14.042], [6.576, 1.24, 11.067], [0.31, 1.746, 18.75], [9.157, 6.956, 21.711], [0.399, 5.434, 19.887], [7.408, 9.709, 23.484], [5.66, 8.42, 23.105], [4.14, 0.532, 19.778], [2.162, 4.436, 21.521], [3.146, 3.266, 19.51], [3.912, 2.026, 23.543], [9.972, 0.607, 13.051], [4.978, 3.017, 14.371], [2.758, 7.494, 16.765], [9.164, 3.177, 23.109], [0.409, 0.592, 22.01], [5.666, 4.428, 21.524], [0.413, 2.026, 23.538], [2.18, 5.328, 18.403], [5.319, 8.173, 15.743], [7.349, 8.377, 19.114], [9.158, 8.421, 23.103], [0.368, 6.086, 17.586], [3.905, 9.71, 23.479], [7.409, 7.268, 23.531], [1.558, 1.53, 17.688], [0.137, 6.903, 15.79], [5.507, 2.768, 18.133], [2.333, 1.284, 14.588], [7.409, 5.837, 22.005], [5.694, 9.539, 19.401], [0.651, 3.098, 19.654], [7.825, 7.859, 14.798], [5.82, 4.397, 19.475], [9.416, 2.379, 18.135], [1.695, 2.687, 15.832], [3.907, 7.27, 23.531], [3.91, 4.466, 23.476], [3.714, 1.852, 18.351], [9.004, 3.903, 15.949], [0.405, 9.711, 23.475], [3.908, 5.839, 22.005], [9.05, 4.166, 19.5], [7.435, 0.369, 19.899], [7.414, 2.024, 23.546], [3.91, 0.592, 22.017], [0.411, 4.467, 23.472], [3.896, 6.529, 18.123], [5.663, 9.679, 21.526], [2.16, 6.959, 21.707], [5.664, 3.174, 23.111], [2.162, 1.706, 21.722], [7.39, 2.693, 16.399], [5.659, 6.952, 21.714], [8.509, 10.346, 17.578], [2.157, 9.682, 21.521], [9.162, 4.431, 21.521], [2.162, 3.178, 23.107], [5.663, 1.703, 21.729], [0.584, 9.802, 12.163], [7.458, 5.49, 19.889], [9.16, 1.707, 21.725], [7.411, 0.589, 22.018], [7.784, 0.596, 14.576], [5.452, 5.336, 17.658], [10.449, 8.087, 18.226], [2.158, 8.422, 23.1], [4.184, 5.634, 19.944], [7.363, 1.518, 18.159], [0.409, 5.841, 21.999], [7.414, 4.465, 23.479], [9.154, 9.682, 21.524], [9.038, 9.335, 19.223], [5.668, 3.938, 16.089], [0.41, 7.271, 23.527], [7.29, 3.516, 12.65], [3.853, 4.15, 14.286], [0.783, 5.664, 12.38], [3.007, 6.676, 11.731], [7.143, 9.425, 16.003], [6.415, 1.825, 13.319], [3.81, 8.323, 15.874], [4.395, 8.195, 18.93], [4.529, 5.336, 15.008], [6.089, 6.726, 14.259], [9.34, 6.779, 13.847], [9.992, 2.141, 15.243], [0.553, 4.189, 16.579], [0.968, 8.775, 16.276], [2.144, 4.019, 14.131], [9.942, 4.626, 14.207], [0.077, 0.456, 19.671], [7.433, 3.01, 19.608], [5.006, 9.982, 11.475]]}, "structure_after_r2SCAN": {"cell_angstrom": [10.5, 10.5, 29.0], "elements": "O O Si O Si O O O O O Si Si O O O O O O O Si O O Si O O O O O Si O O O O Si O Si O Si O O Si O O O Si O O O Si O Si Si Si Si Si O O O O O O O O O Si Si Si Si O Si O Si O O O Hf O O O O O O O Hf Hf O O O O O Hf Hf O O O O O O Hf Hf O O Hf O Hf O O Hf Hf O Hf Hf O O Hf O Hf O O Hf O O O O O O Hf O Hf O O Hf O O O Hf O Hf Hf O O Hf Hf O O Be O O Lu Lu Be O O Lu Lu O O Lu O O O O Lu", "tags": "1110110010000111110001001100101010111010100110110100000000110000011111112122121211122221112122111121111112211221122212222121222211221112112221121111111111111111111", "positions_angstrom": [[7.363, 5.039, 15.171], [10.349, 3.961, 9.631], [2.124, 0.561, 9.682], [2.556, 7.418, 8.924], [9.551, 0.778, 14.353], [3.142, 9.749, 15.371], [2.048, 0.667, 8.097], [3.734, 3.728, 6.163], [1.335, 9.607, 10.138], [0.396, 8.59, 7.879], [4.088, 7.032, 8.574], [5.14, 9.681, 7.045], [4.251, 5.845, 7.486], [-0.181, 8.373, 12.469], [9.227, 5.279, 17.376], [4.88, 0.308, 13.52], [0.544, 7.166, 10.248], [0.547, 3.22, 12.122], [7.866, 5.01, 7.774], [4.957, 4.532, 6.848], [5.914, 10.472, 8.246], [8.262, 0.01, 9.438], [1.022, 4.642, 8.737], [4.654, 8.32, 7.784], [9.03, 2.122, 10.8], [6.335, 8.946, 10.355], [7.579, 8.41, 8.075], [7.849, 2.363, 8.514], [0.798, 4.399, 13.155], [9.134, 9.117, 6.003], [2.656, 9.742, 12.803], [1.551, 3.405, 7.825], [7.107, 4.402, 10.143], [1.189, 8.236, 9.228], [3.571, 2.961, 16.264], [-0.022, 2.736, 10.705], [5.128, 7.855, 12.46], [7.139, 3.821, 8.594], [3.558, 0.444, 10.286], [9.204, 5.132, 5.631], [1.648, 6.212, 10.995], [6.347, 9.361, 5.969], [3.873, 10.435, 6.372], [2.074, 5.076, 9.895], [1.996, 4.384, 19.404], [7.524, 7.031, 5.888], [5.379, 5.284, 12.023], [1.083, 1.591, 10.341], [2.306, 0.413, 6.513], [5.95, 0.273, 17.326], [7.704, 5.474, 6.226], [7.001, 9.549, 9.069], [0.225, 5.644, 6.019], [2.143, 3.384, 6.283], [7.676, 8.526, 6.45], [5.615, 3.677, 8.065], [6.231, 4.824, 5.819], [2.024, 1.841, 5.78], [4.892, 6.695, 9.903], [10.539, 10.081, 14.791], [0.423, 7.21, 5.563], [0.58, 5.734, 7.613], [1.295, 9.807, 5.848], [1.266, 4.502, 5.454], [0.193, 8.676, 6.288], [4.648, 6.657, 11.505], [7.015, 4.831, 11.729], [7.825, 1.474, 9.976], [7.769, 6.124, 12.351], [3.331, 0.099, 14.002], [6.58, 1.242, 11.059], [0.401, 1.848, 18.41], [9.284, 7.029, 21.362], [0.552, 5.518, 19.527], [7.534, 9.782, 23.136], [5.787, 8.493, 22.756], [4.247, 0.575, 19.459], [2.288, 4.509, 21.172], [3.272, 3.303, 19.171], [4.038, 2.099, 23.195], [9.907, 0.828, 12.786], [5.046, 3.09, 14.095], [2.741, 7.596, 16.573], [9.29, 3.25, 22.76], [0.536, 0.665, 21.662], [5.792, 4.501, 21.176], [0.54, 2.099, 23.189], [2.36, 5.374, 18.054], [5.319, 8.081, 15.766], [7.431, 8.572, 18.397], [9.285, 8.494, 22.755], [0.579, 6.15, 17.198], [4.031, 9.783, 23.13], [7.535, 7.341, 23.183], [1.633, 1.551, 17.366], [0.274, 7.09, 15.477], [5.612, 2.833, 17.832], [2.385, 1.37, 14.186], [7.536, 5.91, 21.656], [5.767, 9.64, 19.061], [0.781, 3.176, 19.321], [7.886, 7.896, 14.666], [5.942, 4.47, 19.144], [9.526, 2.53, 17.792], [1.759, 2.711, 15.533], [4.033, 7.343, 23.182], [4.036, 4.538, 23.128], [3.834, 1.883, 18.01], [9.069, 3.962, 15.718], [0.532, 9.784, 23.127], [4.034, 5.912, 21.656], [9.184, 4.297, 19.152], [7.552, 0.414, 19.548], [7.54, 2.097, 23.197], [4.036, 0.665, 21.668], [0.538, 4.54, 23.124], [4.066, 6.607, 17.747], [5.79, 9.752, 21.178], [2.287, 7.031, 21.358], [5.79, 3.247, 22.763], [2.289, 1.779, 21.374], [7.46, 2.693, 16.044], [5.786, 7.025, 21.366], [8.782, 10.5, 17.236], [2.283, 9.755, 21.172], [9.288, 4.504, 21.173], [2.289, 3.251, 22.758], [5.789, 1.776, 21.381], [0.718, 9.972, 12.327], [7.582, 5.591, 19.55], [9.287, 1.78, 21.376], [7.538, 0.662, 21.669], [7.949, 0.505, 14.521], [5.62, 5.393, 17.361], [10.517, 8.189, 17.958], [2.285, 8.495, 22.752], [4.312, 5.719, 19.588], [7.495, 1.616, 17.824], [0.535, 5.914, 21.65], [7.54, 4.538, 23.131], [9.28, 9.754, 21.176], [9.154, 9.44, 18.886], [5.737, 3.95, 15.824], [0.536, 7.344, 23.178], [7.385, 3.555, 12.604], [3.927, 4.22, 14.048], [0.815, 5.758, 12.294], [3.019, 6.707, 11.653], [7.212, 9.306, 16.035], [6.566, 1.805, 13.242], [3.856, 8.459, 15.822], [4.495, 8.262, 18.642], [4.536, 5.374, 14.875], [6.151, 6.742, 14.155], [9.402, 6.901, 13.601], [10.109, 2.165, 15.062], [0.699, 4.262, 16.293], [1.052, 8.954, 16.164], [2.22, 4.102, 13.932], [9.975, 4.709, 14.038], [0.144, 0.566, 19.342], [7.572, 3.105, 19.254], [4.973, 9.967, 11.478]]}, "run_times": ["melt and quench of 2 cells with the learned potential PET-MAD, 64 runs (163 atoms): 2,660 to 5,688 s each on 4 vCPUs (AMD EPYC, Intel Xeon).", "r²SCAN relaxation, 128 runs (163 atoms): 134 to 571 s each on 16 vCPUs (AMD EPYC, Intel Xeon).", "HSE06 single point, 4 runs (163 atoms): 427 to 854 s each on 16 vCPUs (AMD EPYC, Intel Xeon)."]}